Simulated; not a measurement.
{"formula": "NaGdMgWO6", "space_group": "P2_1", "property": "effective masses", "method": {"name": "r²SCAN without spin–orbit coupling or phonons, as the bare bands' conductivity masses, averaged over each edge's carriers at 300 K", "program": "The DFT code and BoltzTraP2 26.3.1", "known_error": "We have no test on magnets or on bands as narrow as its electrons' and holes', whose masses depend strongly on the functional, and whose real carriers often hop as small polarons."}, "notes": ["A carrier's mass is the harmonic mean over directions.", "The distance to the next band is the least at one k-point, among the states within 0.1 eV of the edge.", "Spin–orbit coupling on its heavy atoms can change the masses markedly.", "The moments are held in their order, which a real crystal may have lost at 300 K. Another order, even of nearly the same energy, can halve or double a heavy mass.", "Coordinates of k are in the reciprocal axes of the conventional cell.", "The remaining notes are on the crystal's structure and ground state.", "In a wide-gap oxide of Ti, V, Nb, Ta, Mo or W, the gap in r²SCAN is typically 0 to 15% below the measured edge of absorption, by our tests.", "r²SCAN can choose the wrong magnetic order, or give one to a crystal that really has none."], "structure": {"cell": {"a": 5.378, "b": 5.506, "c": 7.813, "beta": 90.31}, "sites": [["Na", "2a", 0.2467, 0, 0.001], ["Gd", "2a", 0.2618, 0.0876, 0.5005], ["Mg", "2a", 0.2504, 0.5377, 0.7537], ["W", "2a", 0.2409, 0.5318, 0.2348], ["O", "2a", 0.0465, 0.217, 0.7784], ["O", "2a", 0.0699, 0.2359, 0.2174], ["O", "2a", 0.1552, 0.5037, 0.4949], ["O", "2a", 0.3272, 0.5586, 0.011], ["O", "2a", 0.4466, 0.8073, 0.3087], ["O", "2a", 0.4699, 0.8311, 0.6914]], "relaxed_in": "r²SCAN", "starting_structure": "a calculated one from the Open Quantum Materials Database"}, "values": {"electron_mass_mₑ": 3.3, "electron_masses_by_direction_mₑ": {"along b": 2.0, "at 6° from the normal to the bc plane": 3.4, "at 6° from c": 9.6}, "electron_density_of_states_mass_mₑ": 3.1, "effective_density_of_conduction_states_at_300_K_per_cm3": 1.4e+20, "conduction_bottom_at": "Γ", "distance_to_the_next_conduction_band_of_its_spin_eV": 0.06, "hole_mass_mₑ": 7.4, "hole_masses_by_direction_mₑ": {"along b": 5.1, "at 3° from the normal to the bc plane": 5.6, "at 3° from c": 32}, "hole_density_of_states_mass_mₑ": 7.3, "effective_density_of_valence_states_at_300_K_per_cm3": 4.9e+20, "valence_top_at": "zone-boundary point k = (0.5, 0, −0.5)", "distance_to_the_next_valence_band_of_its_spin_eV": 0.01}, "ground_state": {"method": "r²SCAN", "program": "dft", "energy_above_hull_meV_per_atom": 0, "magnetic_order": "antiferromagnetic"}, "run_times": {"this_property": ["r²SCAN single point with band energies, 5 runs (20 atoms, 168 k-points, spin-polarised): from 73 s (bands at 300 k-points) to 2.0 min (bands at 320 k-points) on 16 vCPUs (AMD EPYC), summing to 7.3 min.", "BoltzTraP2, band interpolation and Boltzmann transport (20 atoms, 24 bands, 655 irreducible k-points): 17 s on 4 vCPUs (AMD EPYC).", "Together these used 2.0 vCPU-hours."]}}